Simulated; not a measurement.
{"formula": "Ti4V2O9", "space_group": "Cc", "property": "relaxed structure and formation energy", "method": {"name": "r²SCAN+U (U = 1.4 eV on Ti and 1 eV on V)", "program": "dft", "known_error": "On oxides and halides with a U in our tests, it missed measured formation enthalpies by 0.03 eV per atom and volumes by 1% on average. Its competing phases and elements may have used any of our builds. Put on one zero, their energies agreed within 0.13 meV per atom in nine of ten, but about one magnetic run in fifty ended in another state."}, "notes": ["A learned potential took the relaxation's first steps, and DFT finished it. No distortion of lower symmetry was looked for, except any that an order of spins or orbitals brings, so the crystal may be unstable against one.", "The hull is built from a list of measured and predicted phases of these elements, in the same method. Most of those were relaxed by a learned potential and then loosely by DFT, which in a few left the potential's cell as it was.", "The energies of the metals with a U, and of O₂, F₂ and Cl₂, each have a shift that is fitted to measured formation enthalpies.", "A label such as Ti1 counts that element's sites, in the structure's order.", "The formation energy is relative to Ti's fitted energy, V's fitted energy and O₂'s fitted energy.", "Its gap is called direct or indirect in the zone of the magnetic cell, which is twice as large as the crystal's primitive cell and folds its bands.", "In our tests on oxides, the gap in r²SCAN with a U missed measured ones by 0.5 eV on average, and was about as often too wide as too narrow.", "r²SCAN+U can choose the wrong magnetic order, or give one to a crystal that really has none.", "With a U, an order of the d orbitals can distort a crystal far more than it really does."], "caution": "Some of these results are doubtful; see the notes after them.", "structure": {"cell": {"a": 8.812, "b": 5.121, "c": 14.045, "beta": 90.64}, "sites": [["Ti", "4a", 0, 0.0002, 0], ["Ti", "4a", 0.0005, 0.0136, 0.295], ["Ti", "4a", 0.3325, 0.0097, 0.134], ["Ti", "4a", 0.3393, 0.0008, 0.8361], ["V", "4a", 0.1687, 0.4951, 0.4676], ["V", "4a", 0.171, 0.4874, 0.661], ["O", "4a", 0.0123, 0.3241, 0.5641], ["O", "4a", 0.1495, 0.1365, 0.398], ["O", "4a", 0.1665, 0.1844, 0.0653], ["O", "4a", 0.1782, 0.1336, 0.737], ["O", "4a", 0.334, 0.3411, 0.5632], ["O", "4a", 0.3437, 0.3186, 0.2356], ["O", "4a", 0.3567, 0.3516, 0.8992], ["O", "4a", 0.4841, 0.1583, 0.7313], ["O", "4a", 0.4973, 0.1987, 0.3964]], "relaxed_in": "r²SCAN+U (U = 1.4 eV on Ti and 1 eV on V)", "before_relaxation": {"source": "a calculated one from the Alexandria database", "space_group": "P-3c1", "cell": {"a": 5.131, "c": 14.185}, "sites": [["Ti", "4d", "1/3", "2/3", 0.0181], ["Ti", "4d", "1/3", "2/3", 0.3172], ["V", "4c", 0, 0, 0.1499], ["O", "6f", 0.3235, 0, 0.25], ["O", "12g", 0.0227, 0.3749, 0.9187]]}}, "values": {"formation_energy_eV_per_atom": -2.976, "energy_above_hull_meV_per_atom": 9, "band_gap_eV": 0.92, "gap_is_direct": false, "least_direct_gap_eV": 0.95, "density_g_per_cm3": 4.58, "volume_Å3_per_atom": 10.56, "magnetic_order": "antiferromagnetic", "kind_of_order_is_decided_in_this_method": true, "net_moment_μB_per_formula_unit": 0.0, "dimensions_of_bonding": 3, "is_polar": true, "nearest_neighbours_Å": {"Ti–O": 1.89, "V–O": 2.08}, "neighbours": {"Ti1 and Ti2": "6 O at 1.89 to 2.15 Å [TiO₆ octahedron, uneven bonds, angles 77 to 102°]", "Ti3 and Ti4": "6 O at 1.92 to 2.16 Å [TiO₆ octahedron, uneven bonds, angles 80 to 103°]", "V1 and V2": "6 O at 2.08 to 2.15 Å [VO₆ octahedron, angles 83 to 100°]", "O1, O3 and O5": "2 Ti at 1.89 to 2.06 Å and 2 V at 2.11 to 2.15 Å", "O2, O4, O7 and O8": "3 Ti at 1.91 to 2.13 Å and 1 V at 2.08 to 2.12 Å", "O6": "3 Ti (1 at 1.89, 1 at 2.13 and 1 at 2.16 Å) and 1 V at 2.09 Å", "O9": "3 Ti (1 at 1.92, 1 at 2.12 and 1 at 2.15 Å) and 1 V at 2.08 Å"}, "shortest_distances_of_other_pairs_Å": {"V–V": 2.72, "Ti–Ti": 2.84, "Ti–V": 2.94}, "lowest_mixture_of_other_formulas": [{"formula": "TiVO3", "space_group": "R-3", "share_of_atoms": 0.667, "formation_energy_eV_per_atom": -2.905, "structure_is_from": "the Materials Project"}, {"formula": "Ti2O3", "space_group": "Immm", "share_of_atoms": 0.333, "formation_energy_eV_per_atom": -3.146, "structure_is_from": "OQMD"}], "energy_above_that_mixture_meV_per_atom": 9}, "notes_on_the_results": {"notes": ["The crystal's relaxation began in space group P-3c1 with 30 atoms in the primitive cell, and didn't keep that symmetry.", "Through their 6 O, Ti1 and Ti3 each share a face with 1 Ti, edges with 3 V, and corners with 6 Ti (Ti–O–Ti 123 to 136°) and 3 V. Through their 6 O, Ti2 and Ti4 each share a face with 1 Ti, edges with 3 Ti, and corners with 3 Ti (Ti–O–Ti 133 to 136°) and 6 V. Through its 6 O, each V shares a face with 1 V, edges with 3 Ti, and corners with 9 Ti.", "Another structure of this formula, one from Alexandria in space group P-3c1, lies 4 meV per atom above the crystal, which counts as a tie, and has nearly the same volume.", "Occupations of the d shells' natural orbitals, out of 1 for each spin, with U = 1.4 eV on Ti and 1 eV on V: Ti4, majority 0.84, 0.26, 0.21, 0.14, 0.12 and minority 0.23, 0.21, 0.12, 0.11, 0.09; Ti2, majority 0.30, 0.27, 0.23, 0.19, 0.17 and minority 0.28, 0.27, 0.18, 0.16, 0.15; Ti3, majority 0.92, 0.24, 0.19, 0.14, 0.12 and minority 0.21, 0.19, 0.12, 0.11, 0.09; Ti1, majority 0.29, 0.28, 0.22, 0.18, 0.16 and minority 0.28, 0.27, 0.19, 0.18, 0.17. Other sites are left out.", "The electrons with a U may settle in several states, and this is the lowest that a search found in this cell. The orbitals with a U have less symmetry than the starting structure, and the atoms were free to follow."]}, "run_times": {"relaxation_and_ground_state": ["The learned potential PET-OMat, first guess at the structure, which DFT may not use (30 atoms): 12 s on 4 vCPUs (AMD EPYC).", "r²SCAN+U single point, 2 runs (30 atoms, 36 k-points, spin-polarised): 24 s to 4.4 min each on 4 vCPUs (AMD EPYC).", "r²SCAN+U single point, 33 runs: from 15 s (30 atoms, 60 k-points, light settings) to 3.0 min (60 atoms, 36 k-points, spin-polarised, light settings) on 16 vCPUs (AMD EPYC), summing to 30 min.", "r²SCAN+U search for the lowest filling of the orbitals, 2 runs (30 atoms, 9 k-points, spin-polarised, light settings): 8.2 to 11 min each on 4 vCPUs (AMD EPYC).", "r²SCAN+U search for the lowest filling of the orbitals (60 atoms, 6 k-points, spin-polarised, light settings): 56 s on 16 vCPUs (AMD EPYC).", "r²SCAN+U relaxation, 9 runs (spin-polarised): from 58 s (30 atoms, 120 k-points, 2 steps) to 9.7 min (60 atoms, 30 k-points, 12 steps) on 16 vCPUs (AMD EPYC), summing to 35 min.", "r²SCAN+U relaxation, unconverged (30 atoms, 60 k-points, spin-polarised, 33 steps): 15 min on 16 vCPUs (AMD EPYC).", "r²SCAN+U single point with band energies, 3 runs (60 atoms, 60 k-points, spin-polarised): from 2.1 min (bands at 10 k-points) to 4.2 min (bands at 76 k-points) on 16 vCPUs (AMD EPYC), summing to 9.3 min.", "Together these used 26 vCPU-hours."]}}